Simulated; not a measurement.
{"fragment": "CH3CH2CH2CH3", "formula": "C4H10", "face": "Ir(100)", "about": "Part of a network of reactions for the thermal atomic layer deposition of Ir on itself. The slab was cut from the crystal at rev-vdW-DF2's lattice (a = 3.859 Å), and is 7.7 Å thick, with its lowest 60% of atoms held. In rev-vdW-DF2 its surface energy is 22% above that of the lowest face that was tried, (111). In rev-vdW-DF2's tests of this slab with Cl, CO and an adatom, a finer k-mesh than the energies' moved an energy of adsorption by up to 0.009 eV (0.5%), a wider cell (where the site was the same) by 0.02 eV (0.9%), and more held layers by 0.06 eV (3.3%), where the percentages are of those energies' mean size. This face is as it was cut. A real clean Ir(100) takes on a denser, nearly hexagonal top layer, which many adsorbates undo, and which wasn't calculated.", "method": "Plane-wave PAW DFT. rev-vdW-DF2 made the structures and vibrations, from starts that learned potentials proposed, and r²SCAN+rVV10, optB88-vdW and RPBE are single points on those structures. optB88-vdW is close kin to rev-vdW-DF2, so their agreement shows little, and RPBE has no dispersion, so it binds large fragments too weakly. A star marks what is adsorbed. Each fragment is alone in its cell on a clean face, where a film that grows is crowded and rough. Energies are electronic, with no zero-point energy unless they say so. The slab is Ir80, with its lowest 48 atoms held, in a cell of 1.19 nm² by 25 Å, with a dipole correction. Its k-mesh is 2×2 shifted for structures and 3×3 shifted for energies, which are extrapolated from a Gaussian smearing of 0.2 eV. Each energy had a search for lower electronic states. rev-vdW-DF2's also tested for a magnet, and the other methods have spin only where it found one. Free molecules and solids were relaxed in rev-vdW-DF2 too, in cells and meshes of their own, and each method has one cutoff for them and the slab. Atoms count as bonded within 1.22 times the sum of their covalent radii plus 0.1 Å, and hollows of different stacking aren't told apart. Wavenumbers are with the slab held still, so by the reduced mass the stretch of a bond to one of its atoms is too low, by up to about half where that atom is much the lighter.", "search": "The learned potential PET-MAD relaxed 112 starts, which were made by docking it at random sites. It then tried 64 changes to the lowest. Another learned potential relaxed 144 more starts. DFT relaxed 5 of the proposed structures.", "known_errors": ["Against 9 binding energies of H, O and small molecules on Ru, Rh and Ir, derived from measurements, the mean absolute error was 0.33 eV (29% of the mean size) in rev-vdW-DF2, 0.49 (43%) in r²SCAN+rVV10, 0.33 (29%) in optB88-vdW and 0.29 (25%) in RPBE. In rev-vdW-DF2, all of them were too strong. RPBE's error is mostly that of NH₃ and two alkanes, which it binds too weakly or not at all. In rev-vdW-DF2, 7 differences between them of over 0.2 eV (0.61 on average) were 25% off, and 100% had the right sign. So rev-vdW-DF2 missed our pass mark (0.2 eV and 25%, with differences under 50% off and 85% right in sign). Trends between faces are barely tested. No measured case had a halogen, a precursor or a large ligand, or was on Mo or a compound.", "A random 75 early fragments were searched again, about three times as hard and from another seed. In rev-vdW-DF2 that found a state over 0.1 eV lower (3% of a mean formation energy) in 6 of them, by at most 0.8 eV. The larger ones among them had had about 50 to 65 starts on PET-MAD, where later ones have 112."], "adsorption_energy_eV": {"reaction": "CH3CH2CH2CH3(g) → CH3CH2CH2CH3*", "rev-vdW-DF2": -0.57, "r²SCAN+rVV10": -0.72, "optB88-vdW": -0.65, "RPBE": 0.28, "range": "1.00 eV, 180% of their mean size (0.15 eV without RPBE)", "signs": "differ, but only by RPBE's"}, "formation_energy_eV": {"reaction": "4 CH4(g) → CH3CH2CH2CH3* + 3 H2(g)", "rev-vdW-DF2": 1.39, "r²SCAN+rVV10": 1.49, "optB88-vdW": 1.31, "RPBE": 2.66, "range": "1.35 eV, 79% of their mean size (0.18 eV without RPBE)", "signs": "agree"}, "desorption": {"about": "Whole, by detailed balance with an ideal gas, assuming that every collision sticks with no barrier, on 15 sites a nm². It may react sooner. The adsorbate's atoms vibrate harmonically on a rigid slab, with imaginary modes and those under 50 cm⁻¹ raised to that, which understates the entropy of what is loosely bound.", "°C": [200, 300, 400], "rev-vdW-DF2_zero_point_change_on_adsorbing_eV": -0.07, "free_energy_of_adsorption_at_10_Pa_eV": {"rev-vdW-DF2": [0.53, 0.76, 0.99], "r²SCAN+rVV10": [0.37, 0.61, 0.84], "optB88-vdW": [0.45, 0.68, 0.91]}, "log10_rate_constant_per_s": {"rev-vdW-DF2": [9.6, 10.7, 11.4], "r²SCAN+rVV10": [8.0, 9.3, 10.2], "optB88-vdW": [8.8, 10.0, 10.8], "range": [1.6, 1.4, 1.2]}, "unbound_at_this_structure_or_too_weakly_bound_for_a_rate_in": ["RPBE"]}, "in_rev-vdW-DF2": {"bonded": "no bond to the slab", "bonds_to_the_slab_Å": "none, and the nearest contact is 2.04 Å", "own_bonds_Å": {"C1–C5": 1.52, "C5–C8": 1.52, "C8–H10": 1.15, "C8–C11": 1.52}, "bader_charge_e": 0.08, "bader_charges_e": {"C1": 0.01, "C5": 0.05, "C8": 0.04, "C11": 0.02}, "work_function_eV": {"clean": 5.81, "with_it": 5.19}, "largest_move_of_a_slab_atom_Å": 0.03, "wavenumbers_cm-1": "18 36 50 92 98 136 175 236 266 274 423 675 760 824 901 948 1003 1045 1108 1140 1161 1239 1266 1304 1325 1333 1357 1371 1413 1423 1431 1433 2352 2633 2896 2918 2924 2945 2965 2984 2989 3020", "structure_Å": "C1 0.00 0.00 3.36; H2 -0.58 -0.88 3.67; H3 0.21 -0.12 2.27; H4 0.98 -0.03 3.86; C5 -0.74 1.31 3.62; H6 -1.71 1.30 3.10; H7 -0.97 1.39 4.70; C8 0.04 2.54 3.20; H9 1.07 2.52 3.61; H10 0.21 2.47 2.07; C11 -0.65 3.86 3.49; H12 -1.65 3.89 3.03; H13 -0.77 4.00 4.58; H14 -0.07 4.71 3.10"}, "run_times": ["a search for a fragment's poses with the learned potential PET-MAD (94 atoms): 551 s on 16 vCPUs (Intel Xeon).", "relaxations with a learned potential, and not DFT (94 atoms): 17 s on one shared H100.", "rev-vdW-DF2 relaxation of a slab, 6 runs (80 to 94 atoms): 58 to 1,329 s each on 16 vCPUs (AMD EPYC, Intel Xeon).", "rev-vdW-DF2 single point on a slab, with a search for lower electronic states, 3 runs (80 to 94 atoms): 29 to 856 s each on 16 vCPUs (AMD EPYC).", "r²SCAN+rVV10 single point on a slab, with a search for lower electronic states, 2 runs (80 to 94 atoms): 193 to 256 s each on 16 vCPUs (AMD EPYC).", "optB88-vdW single point on a slab, with a search for lower electronic states, 2 runs (80 to 94 atoms): 49 to 362 s each on 16 vCPUs (AMD EPYC, Intel Xeon).", "RPBE single point on a slab, with a search for lower electronic states, 2 runs (80 to 94 atoms): 56 to 180 s each on 16 vCPUs (AMD EPYC, Intel Xeon).", "rev-vdW-DF2 force constants of an adsorbate by finite differences in the DFT code, 3 runs (94 atoms): 648 to 2,032 s each on 16 vCPUs (AMD EPYC, Intel Xeon)."]}